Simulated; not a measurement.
{"formula": "ZnIn2Se3S", "space_group": "P1", "property": "Seebeck coefficient against doping and temperature", "of": {"carriers": "electrons"}, "method": {"name": "Boltzmann equation at a constant relaxation time, on r²SCAN's bands with spin–orbit coupling and without rVV10", "program": "The DFT code and BoltzTraP2 26.3.1", "known_error": "In our only tests with gaps over 1 eV in r²SCAN, on three oxides and TiCoSb, whose gaps reach 2.2 eV, it fell short of all 14 measured coefficients, typically by a third."}, "notes": ["BoltzTraP2 interpolated the bands from 440 k-points that symmetry leaves distinct, and misses further points near the edges by about 1 meV.", "Each mass is that of one parabolic band with as many electrons and the same conductivity or Seebeck coefficient.", "The values without an axis are for grains of all orientations side by side. In so low a symmetry the axes are the conductivity's principal ones, which are found anew at each doping and temperature.", "While one sign of carrier conducts, the coefficient depends on how the relaxation time changes with energy, and not on its length. The second set of values has scattering in proportion to the density of states, which in doped crystals missed measurements by more, nearly always falling short, and sometimes had the wrong sign.", "The highest power factor is sought among the dopings of 10¹⁷ to 10²¹ per cm³ that give the coefficient the carriers' own sign, and leave the Fermi level within 0.5 eV of the gap.", "Doping only moves the Fermi level in the static crystal's bands, which is crude at 10²¹ per cm³. Phonon drag and polarons are left out, and whether the crystal can be so doped or so heated isn't calculated.", "The remaining notes are on the crystal's structure and ground state.", "The gap in r²SCAN+rVV10 is typically 20 to 30% too narrow, by our tests."], "caution": "Some of these results are doubtful; see the notes after them.", "structure": {"cell": {"a": 5.64, "b": 5.649, "c": 6.952, "alpha": 66.15, "beta": 66.18, "gamma": 89.61}, "sites": [["Zn", "1a", 0, 0, 0], ["In", "1a", 0.5071, 0.4895, 0.0034], ["In", "1a", 0.756, 0.2444, 0.5091], ["Se", "1a", 0.1366, 0.0735, 0.2685], ["Se", "1a", 0.3513, 0.8616, 0.7384], ["Se", "1a", 0.6067, 0.6475, 0.2692], ["S", "1a", 0.9011, 0.3707, 0.7541]], "relaxed_in": "r²SCAN+rVV10", "starting_structure": "a calculated one from the Open Quantum Materials Database"}, "values": {"net_doping_per_cm3": [1e+18, 1e+19, 1e+20, 1e+21], "seebeck_coefficient_microvolt_per_K": {"300 K": [-266, -102, -28, null], "600 K": [-357, -174, -56, null], "900 K": [-414, -225, -84, null]}, "seebeck_coefficient_with_scattering_by_density_of_states_microvolt_per_K": {"300 K": [-215, -64, -6, null], "600 K": [-300, -121, -15, null], "900 K": [-351, -163, -27, null]}, "seebeck_coefficient_by_axis_microvolt_per_K": {"best conducting": {"300 K": [-266, -102, -29, null], "600 K": [-358, -174, -57, null], "900 K": [-416, -226, -86, null]}, "second": {"300 K": [-266, -102, -28, null], "600 K": [-357, -173, -56, null], "900 K": [-414, -224, -83, null]}, "third": {"300 K": [-266, -102, -28, null], "600 K": [-357, -173, -55, null], "900 K": [-414, -224, -82, null]}}, "conductivity_over_relaxation_time_1e18_per_ohm_m_s": {"300 K": [0.16, 1.5, 11, null], "600 K": [0.15, 1.4, 10, null], "900 K": [0.13, 1.3, 9.9, null]}, "conductivity_over_relaxation_time_by_axis_1e18_per_ohm_m_s": {"best conducting": {"300 K": [0.18, 1.6, 12, null], "600 K": [0.16, 1.5, 11, null], "900 K": [0.15, 1.4, 11, null]}, "second": {"300 K": [0.17, 1.6, 11, null], "600 K": [0.15, 1.5, 11, null], "900 K": [0.14, 1.3, 10, null]}, "third": {"300 K": [0.14, 1.3, 8.9, null], "600 K": [0.12, 1.2, 8.6, null], "900 K": [0.11, 1.1, 8.3, null]}}, "undoped_seebeck_coefficient_microvolt_per_K": {"900 K": -561}, "undoped_seebeck_coefficient_with_scattering_by_density_of_states_microvolt_per_K": {"900 K": -844}, "undoped_seebeck_coefficient_by_axis_microvolt_per_K": {"best conducting": {"900 K": -502}, "second": {"900 K": -552}, "third": {"900 K": -656}}, "undoped_conductivity_over_relaxation_time_1e18_per_ohm_m_s": {"900 K": 0.00041}, "undoped_conductivity_over_relaxation_time_by_axis_1e18_per_ohm_m_s": {"best conducting": {"900 K": 0.00047}, "second": {"900 K": 0.00043}, "third": {"900 K": 0.00033}}, "undoped_carriers_of_each_sign_per_cm3": {"900 K": 2500000000000000.0}, "fermi_level_above_the_conduction_band_bottom_eV": {"300 K": [-0.01, 0.09, 0.37, null], "600 K": [-0.08, 0.06, 0.36, null], "900 K": [-0.18, 0.02, 0.34, null]}, "conductivity_mass_in_electron_masses": {"300 K": [0.18, 0.19, 0.27, null], "600 K": [0.19, 0.2, 0.27, null], "900 K": [0.21, 0.22, 0.29, null]}, "seebeck_mass_in_electron_masses": {"300 K": [0.17, 0.17, 0.2, null], "600 K": [0.17, 0.18, 0.2, null], "900 K": [0.18, 0.18, 0.21, null]}, "highest_power_factor_over_relaxation_time_1e10_W_per_m_K2_s": {"300 K": 1.6, "600 K": 4.3, "900 K": 7.7}, "doping_at_that_power_factor_per_cm3": {"300 K": 6e+18, "600 K": 2e+19, "900 K": 3e+19}, "seebeck_coefficient_at_that_power_factor_microvolt_per_K": {"300 K": -136, "600 K": -135, "900 K": -139}, "gap_of_these_bands_eV": 1.51}, "ground_state": {"method": "r²SCAN+rVV10", "program": "dft", "energy_above_hull_meV_per_atom": 10, "magnetic_order": "none"}, "notes_on_the_results": {"notes": ["The bands have a gap of 1.51 eV, against a gap of 1.60 eV without spin–orbit coupling.", "Within 0.3 eV of their bottom, the conduction bands have minima at Γ (one valley).", "The undoped values hang on the gap, and the coefficient above all on the assumption that electrons and holes have the same relaxation time. At 900 K they hold only for a perfect crystal, since a real one's defects can outnumber so few carriers. At 900 K the coefficient can be tens of μV/K off, since the sums count no state over 18 kT from the Fermi level. At 300 and 600 K the gap is too wide for the sums to give them.", "A null Seebeck coefficient at one doping is where the Fermi level would lie over 0.5 eV beyond the gap, which wasn't calculated."]}, "run_times": {"this_property": ["r²SCAN single point, 2 runs (7 atoms): 13 s (4×4×4 k-mesh) and 38 s (240 k-points) on 4 vCPUs (AMD EPYC).", "r²SCAN single point with band energies (7 atoms, 4×4×4 k-mesh, bands at 202 k-points): 14 s on 16 vCPUs (AMD EPYC).", "r²SCAN single point with band energies (7 atoms, 4×4×4 k-mesh, bands at 7 k-points): 14 s on 4 vCPUs (AMD EPYC).", "r²SCAN+SOC single point with band energies, 3 runs (7 atoms, 4×4×4 k-mesh): from 23 s (bands at 126 k-points) to 46 s (bands at 216 k-points) on 16 vCPUs (AMD EPYC), summing to 95 s.", "BoltzTraP2, band interpolation and Boltzmann transport (7 atoms, 12 bands, 440 irreducible k-points): 9 s on 4 vCPUs (Intel Xeon).", "BoltzTraP2, band interpolation and search for valleys (7 atoms, 12 bands, 440 irreducible k-points): 5 s on 4 vCPUs (Intel Xeon).", "Together these used 34 vCPU-minutes."]}}